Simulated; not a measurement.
{"formula": "Ca4MgSi2N6", "space_group": "Fddd", "property": "point defect", "of": {"defect": "La on Ca's site", "site": ["Ca", "16g", 0.125, 0.125, 0.4729]}, "method": {"name": "r²SCAN supercell at one k-point, searched from several starting structures in PBEsol, corrected for its size, and set against HSE06's band edges", "program": "VASP 6.6.1, with our DFT code for the band edges and the permittivity, and pydefect 0.10.1 for the correction"}, "notes": ["Where La has a partly filled d or f shell, its levels are less sure, since r²SCAN misplaces such a shell.", "The remaining notes are on the crystal's structure and ground state.", "The gap in r²SCAN is typically 20 to 30% too narrow, by our tests."], "caution": "Some of these results are doubtful; see the notes after them.", "values": {"host_band_gap_eV": 3.65, "stable_charges": [1, 0], "further_charges_may_be_stable": true, "transition_levels": [{"charges": "+1/0", "above_valence_band_eV": null, "below_conduction_band_eV": null}], "formation_energy_with_fermi_level_at_valence_band_top_eV": {"+1": -1.84, "0": null, "-1": 5.06, "-2": 8.77}, "formation_energy_with_fermi_level_in_mid_gap_eV": -0.02, "growth_for_these_energies": {"favours_the_defect": "most", "chemical_potentials_from_elements_at_0_K_eV": {"La": -0.83, "Ca": -0.48}, "in_equilibrium_with": ["solid CaMg₃SiN₄ from the Materials Project", "solid LaN from our own calculations", "solid La₂MgSi₂ from the Materials Project", "solid La₅Si₃N₉ from the Materials Project"]}, "unpaired_electrons": {"+1": 0, "0": 1}}, "structure": {"origin_choice": 2, "cell": {"a": 7.559, "b": 9.624, "c": 19.273}, "sites": [["Ca", "16g", 0.125, 0.125, 0.2876], ["Ca", "16g", 0.125, 0.125, 0.4729], ["Mg", "8a", 0.125, 0.125, 0.125], ["Si", "16e", 0.4682, 0.125, 0.125], ["N", "16f", 0.125, 0.4852, 0.125], ["N", "32h", 0.0884, 0.371, 0.4481]], "relaxed_in": "r²SCAN", "starting_structure": "a guess, made by putting other elements into another crystal's structure, and relaxing or resizing it with learned potentials"}, "ground_state": {"method": "r²SCAN", "program": "our DFT code", "energy_above_hull_meV_per_atom": 0, "magnetic_order": "none"}, "notes_on_the_results": {"notes": ["Charges from +1 to −3 were calculated, in a supercell of 78 atoms whose images lie 9.6 Å apart. There, at one mean-value k-point, away from Γ, VASP relaxed 22 defect structures with PBEsol, and then, with r²SCAN, the best at each charge that the defect held. A relaxation stops, often at its first step in the second functional, once it is predicted to gain under 4 meV more in the first or 8 meV in the second, and that gain is counted. One that runs out of steps may have up to 50 meV left. The size correction (after Kumagai and Oba) uses a static permittivity of 13 to 35 by axis. Of two sites it is on the one that is lowest at a charge of +1, by 0.02 eV in PBEsol. Its other charges were started only there, and on another site its levels may differ.", "Aligned by the mean electrostatic potential, HSE06's valence-band top lies 0.52 eV below r²SCAN's, and its conduction-band bottom 0.07 eV above r²SCAN's, whose gap is 3.05 eV with the supercell's settings. Unless it is said below, a deep level stays put while those edges move, so its depth changes by that edge's shift.", "It isn't known whether the defect can turn negative.", "At a charge of +1, it has 6 N at 2.47 to 2.86 Å, where Ca had 6 N at 2.43 to 2.87 Å. At a charge of 0 the defect has the localised electron. 55% of its orbital is on one La, with 12% on one Ca nearby. The La's 8 bonds to N, of 2.47 to 3.07 Å, lengthen by between 0.00 and 0.24 Å.", "The following capture's numbers are only for information, and aren't settled, since the energy of one of its two charges isn't. At a charge of 0 the defect can capture a hole from the valence-band top, which frees 3.02 eV. The atoms then move, by 2.0 amu^½ Å in mass-weighted distance, and give 0.59 eV to phonons, so the emission peaks at 2.43 eV. Of that relaxation, 0.30 eV is the correction for the cell's size, mostly for the ions' polarisation beyond it. The motion and its forces are only those within the cell. By the forces that set off that motion, the phonons' mean energy is 64 meV, and so the Huang–Rhys factor is 9.3. That makes the band 0.46 eV wide at half its height in the cold, and 0.50 eV at 300 K. The two states' parabolas cross 2.5 eV up, which is the classical barrier to capture without light. Any error in HSE06's gap passes into these energies.", "At a charge of 0 the electron settles on La, whose empty 4f levels r²SCAN puts too low, so that charge's energy and levels aren't settled.", "These numbers aren't settled, and are only for information. With the Fermi level at the valence-band top, the formation energy came out at 1.18 eV at a charge of 0. A localised carrier's energy is from an orbital of the distorted cell without it, and moves with its band edge from r²SCAN to HSE06. Counted from the valence-band top, the runs put the level (+1/0) at 3.02 eV.", "N₂ is taken as no richer than at 1000 K and 1 bar, and all else is at 0 K. With the Fermi level less than 1.84 eV above the valence-band top its energy is below zero, so it would form until it had pushed the Fermi level back.", "Only the nearest neighbours are listed, so longer bonds may be left out. HSE06 often makes so wide a gap too narrow, by a few tenths of an eV or, in the widest, by over 2 eV, so levels may lie further from one edge or both than is given, and one just inside the true gap may be missed. The edges' error also passes into the formation energies of charged states, and of those with a shallow or localised carrier."], "on_the_method": {"known_error": "Twenty donors' levels were 0.15 eV from measured ones on average, but the seven deeper than 0.1 eV were 0.4 off and the worst 1.4; formation energies were 0.5 eV off for Schottky and Frenkel pairs, nearly all in halides, and a like calculation of neutral oxygen vacancies was 0.8 eV off."}}, "run_times": {"this_property": ["Our DFT code, r²SCAN single point (26 atoms, 32 k-points): 11 s on 4 vCPUs (AMD EPYC).", "Our DFT code, HSE06 single point with band energies (26 atoms, 3×3×3 k-mesh, bands at 4 k-points): 97 s on 16 vCPUs (AMD EPYC).", "Our DFT code, r²SCAN single point with band energies (26 atoms, 63 k-points, bands at 4 k-points): 18 s on 4 vCPUs (AMD EPYC).", "Our DFT code, r²SCAN DFPT Γ-point phonons, permittivity and Born charges with their ground state (26 atoms, 32 k-points, further k-points of its own for the field's response): 43 s on 16 vCPUs (AMD EPYC).", "pydefect, finite-size charge corrections, 31 runs: 2 to 6 s each on 4 vCPUs (AMD EPYC), summing to 97 s.", "Its runs, timed or not, include those on the perfect crystal, and any on an element, but not those behind its hull of competing phases."]}}